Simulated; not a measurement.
{"formula": "MnNi4Zn7", "space_group": "P-1", "property": "Bader charges", "method": {"name": "r²SCAN, with Bader's analysis of the density", "program": "our DFT code", "known_error": "In our tests on over 100 crystals, our DFT code's and VASP's mean charges of an element differed by 0.01 e in the median, and by about 0.3 e at most, in perchlorates, where our DFT code's match a calculation with all the electrons."}, "notes": ["Sites are numbered by element in the order of the structure's list, and are given only where an element's atoms differ by 0.05 e or more.", "A Bader charge is not an oxidation state: in a salt it's usually smaller, and in an alloy it also counts how the atoms share the space.", "Our own script averages the atoms' charges, and gives any maximum of the density on a bond between two like atoms of a non-metal or metalloid to those atoms.", "Electrons between the atoms, as in an electride, count as an atom's unless the density has a maximum there.", "The remaining notes are on the crystal's structure and ground state.", "r²SCAN can give a metal moments that are too large, or that the real one lacks, and can choose the wrong order."], "structure": {"cell": {"a": 4.554, "b": 5.161, "c": 6.828, "alpha": 78.43, "beta": 71.45, "gamma": 89.48}, "sites": [["Mn", "1a", 0, 0, 0], ["Ni", "2i", 0.169, 0.4218, 0.3261], ["Ni", "2i", 0.324, 0.8417, 0.6719], ["Zn", "1c", 0, 0.5, 0], ["Zn", "2i", 0.1754, 0.9133, 0.3461], ["Zn", "2i", 0.3273, 0.3421, 0.6523], ["Zn", "2i", 0.4977, 0.2534, 0.0082]], "relaxed_in": "r²SCAN", "starting_structure": "a calculated one from the Alexandria database"}, "values": {"mean_charges_e": {"Mn": 0.46, "Ni": -0.27, "Zn": 0.09}, "charges_of_unlike_sites_e": {"Zn1": 0.02, "Zn2": 0.16, "Zn3": 0.13, "Zn4": 0.01}, "mean_basin_volumes_Å3": {"Mn": 11.9, "Ni": 12.7, "Zn": 12.3}}, "ground_state": {"method": "r²SCAN", "program": "our DFT code", "energy_above_hull_meV_per_atom": 99, "magnetic_order": "antiferromagnetic"}, "run_times": {"this_property": ["Our DFT code, r²SCAN single point with Bader charges (24 atoms, 336 k-points, spin-polarised): 3.0 min on 16 vCPUs (Intel Xeon)."]}}